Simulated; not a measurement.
{"formula": "CrNi2Pd", "space_group": "P4/mmm", "property": "optical response and colour of a metal", "method": {"name": "r²SCAN", "program": "dft", "known_error": "In our tests on 21 metals, its reflectance near 633 nm missed the measured one by 4 percentage points in the median, but by 19 to 28 in copper, TiN and AuAl₂, and in an earlier test by 38 in VN."}, "notes": ["The spectrum is that of independent particles, without local fields or spin–orbit coupling. The free electrons' damping isn't calculated, but taken as 0.1 eV. The transitions between bands are smeared by 0.1 eV, and their lifetimes, which would smooth peaks and dips, are left out.", "A reflectance is a flat surface's at normal incidence, and the colour is that of its mirror reflection in daylight. They and ε are means over polarisations. The film is free-standing and has that mean ε, and the sunlight is AM1.5G. The sphere is far smaller than the wavelength, and a value for a range is a mean over photon energy. The dip is the lowest clear local minimum from 390 to 750 nm, and its place is only rough.", "These are the figures of the magnetic order that is given, and can change much with that order. The plasma energy and colour can be far off if the moments are false.", "The lowest plasmon is taken as the first energy at which ε₁ rises through zero with an ε₂ under 2, or under 5 if that zero is sharp. The strongest peak of energy loss can lie far higher. Over 8 eV ε₁ often grazes zero, so the plasmon can be many eV wide, and another zero could have counted. Its energy hasn't been tested against measurement.", "The remaining notes are on the crystal's structure and ground state.", "r²SCAN puts the magnetic metals Cr, Fe and Co too low in energy beside many of their compounds, so one that has been made can seem unstable, most of all where that element is among its competing phases.", "r²SCAN can give a metal moments that are too large, or that the real one lacks, and can choose the wrong order."], "structure": {"cell": {"a": 3.686, "c": 3.649}, "sites": [["Cr", "1a", 0, 0, 0], ["Ni", "2e", 0, 0.5, 0.5], ["Pd", "1c", 0.5, 0.5, 0]], "relaxed_in": "r²SCAN", "starting_structure": "a calculated one from the Alexandria database"}, "values": {"unscreened_plasma_energy_of_free_electrons_eV": 4.94, "polarisation_of_plasmon_and_onset": "none, as they are those of the mean ε", "lowest_plasmon_eV": 10.16, "interband_onset_eV": null, "reflectance_percent": {"450 nm": 51, "550 nm": 59, "633 nm": 63, "650 nm": 64}, "permittivity_at_633_nm": {"ε1": -8.8, "ε2": 18}, "dip_in_reflectance": {"wavelength_nm": 440, "reflectance_percent": 50}, "interband_ε2": {"0.5 eV": 119, "0.75 eV": 47, "1 eV": 35, "1.25 eV": 29, "1.5 eV": 21, "2 eV": 17, "3 eV": 15, "5 eV": 6.2}, "plasmonic_quality_−ε1/ε2_at_633_nm": 0.49, "colour_CIELAB": {"L*": 81, "a*": 1, "b*": 7, "C*": 7}, "sunlight_absorbed_by_an_opaque_piece_percent": 32, "daylight_through_a_10_nm_film_percent": 26, "width_of_hyperbolic_range_eV": 0.0, "absorption_of_a_small_sphere_in_water_um2_per_um3": {"400 to 700 nm": 17, "700 to 1350 nm": 4.1}, "mean_interband_ε2_from_800_to_2500_nm": 42}, "ground_state": {"method": "r²SCAN", "program": "dft", "energy_above_hull_meV_per_atom": 86, "magnetic_order": "ferrimagnetic"}, "notes_on_the_results": {"notes": ["The free electrons' plasma energy is 4.94 eV (4.9 across c and 5.0 along c). With the transitions between bands, the lowest plasmon lies at 10.16 eV, where the mean ε₁ rises through zero and ε₂, with the free electrons' part, is 1.9.", "The mean ε₂ of the transitions between bands is already over 1 at 0.3 eV, the lowest energy that is looked at, so no onset is given. A clear window, in which it stays under 1 just above the plasmon, is looked for only where the plasmon lies under 5 eV.", "The absorption of a small sphere of it in water has no strong, clear peak between 0.5 and 5 eV, but rises to 85 μm² per μm³ by 5 eV. The sphere's plasmon needs ε₁ near −3.5 and a small ε₂."]}, "run_times": {"this_property": ["r²SCAN single point with independent-particle optics (8 atoms, 13×13×13 k-mesh, 144 bands, k·p interpolation between the k-points, spin-polarised): 2.2 min on 16 vCPUs (AMD EPYC)."]}}